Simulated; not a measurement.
{"formula": "Ni3V2O8", "space_group": "Cmce", "property": "relaxed structure and ground state", "method": {"name": "r²SCAN", "program": "dft", "in_general": "The crystal is relaxed with density functional theory in a plane-wave PAW code, using r²SCAN, a meta-GGA functional, with spin. DFT starts from a learned potential's guess (PET-MAD or PET-OMat) where that lies near the starting structure, and from the starting structure too where the guess goes far. A few collinear magnetic orders are tried wherever a moment survives, and the relaxation keeps the starting symmetry unless such an order lowers it. All this is at 0 K, for perfectly ordered crystals, without zero-point energy, spin–orbit coupling, a Hubbard U or long-range dispersion forces."}, "structure": {"cell": {"a": 5.876, "b": 11.369, "c": 8.194}, "sites": [["Ni", "4a", 0, 0, 0], ["Ni", "8e", 0.25, 0.1299, 0.25], ["V", "8f", 0, 0.1245, 0.6183], ["O", "8f", 0, -0.0004, 0.2456], ["O", "8f", 0, 0.2478, 0.2305], ["O", "16g", 0.236, 0.1185, 0.4977]], "relaxed_in": "r²SCAN", "starting_structure": "a measured one from the Crystallography Open Database", "before_relaxation": {"space_group": "Cmce", "cell": {"a": 5.933, "b": 11.385, "c": 8.239}, "sites": [["Ni", "4a", 0, 0, 0], ["Ni", "8e", 0.25, 0.131, 0.25], ["V", "8f", 0, 0.124, 0.62], ["O", "8f", 0, 0.001, 0.241], ["O", "8f", 0, 0.249, 0.233], ["O", "16g", 0.237, 0.121, 0.495]]}}, "values": {"volume_Å3_per_atom": 10.53, "density_g_per_cm3": 4.93, "formation_energy_eV_per_atom": -1.971, "cohesive_energy_eV_per_atom": 5.51, "band_gap_eV": 2.03, "least_direct_gap_eV": 2.11, "magnetic_order": "ferrimagnetic", "net_spin_moment_μB_per_formula_unit": 2.0, "largest_atomic_spin_moment_μB": 1.61}, "measured": ["Measured at an unlisted temperature: a = 5.933 Å, b = 11.385 Å and c = 8.239 Å (Isasi, Journal of Alloys and Compounds 322, 89, 2001; COD 1526438). The relaxed volume is 1.6% smaller. In the measured cell, the relaxed fractional coordinates put every atom within 0.05 Å of its measured place."], "notes_on_the_results": {"notes": ["Relaxed Ni₃V₂O₈: space group Cmce, 26 atoms in the primitive cell, 10.53 Å³ per atom, 4.93 g/cm³", "Neighbours: Ni1 has 6 O (2 at 2.01 and 4 at 2.06 Å) [NiO₆ octahedron, angles 82 to 98°]. Ni2 has 6 O (2 at 2.00, 2 at 2.04 and 2 at 2.09 Å) [NiO₆ octahedron, angles 87 to 96°]. V has 4 O (2 at 1.70, 1 at 1.72 and 1 at 1.80 Å) [VO₄ tetrahedron]. O1 has 1 V at 1.80 Å and 3 Ni (1 at 2.01 and 2 at 2.09 Å). O2 has 1 V at 1.72 Å and 2 Ni at 2.00 Å. O3 has 1 V at 1.70 Å and 2 Ni at 2.04 and 2.06 Å. The shortest Ni–Ni distance is 2.92 Å, Ni–V 3.33 Å and V–V 3.43 Å.", "Formation energy: −1.971 eV per atom, from ferromagnetic fcc Ni (space group Fm-3m), bcc V (space group Im-3m) and O₂ molecules.", "Magnetism: undecided, since the lowest states are too close to rank with confidence. One has opposed spins and no net moment, and the results here are for another, which is ferrimagnetic, with a net moment of 2.00 μB per formula unit (μ₀M = 0.170 T). Spins are opposed in half of the Ni1–Ni2 pairs at 2.92 Å and in all of the Ni2–Ni2 pairs at 2.94 Å. The moments within atomic spheres, whose radii are about 0.4 of each atom's shortest bond and so grow with it, are Ni1 1.61; Ni2 ±1.60; V 0.04; O1 0.04; O3 0.05 and 0.00 μB.", "This is the lowest state found from 19 collinear starts. On the structure relaxed from parallel spins, rougher runs with fewer k-points give the states these energies in meV per Ni, by the share of pairs that are opposed: this order (half of Ni1–Ni2 at 2.93 Å, none of Ni1–Ni1 at 5.04 Å and all of Ni2–Ni2 at 5.06 Å), −1.8; half of Ni1–Ni2 at 2.93 Å, all of Ni1–Ni1 at 5.04 Å and all of Ni2–Ni2 at 5.06 Å, −1.7; half of Ni1–Ni2 at 2.93 Å, none of Ni1–Ni1 at 5.04 Å and none of Ni2–Ni2 at 5.06 Å, −0.9; parallel, 0; all of Ni1–Ni2 at 2.93 Å, none of Ni1–Ni1 at 5.04 Å and none of Ni2–Ni2 at 5.06 Å, +0.5. With each relaxed and with the full k-points, this state lies 2.0 meV per Ni below parallel spins. In the rougher runs, an opposed order at −0.8 meV per Ni has a gap in r²SCAN that is 0.40 eV wider than parallel spins'. The list leaves out further states, from −0.8 up.", "Band gap (r²SCAN): 2.03 eV, from the top of the valence bands at the zone-boundary point k = (0, 1, 0) in the majority spin to the bottom of the conduction bands at the zone-boundary point k = (0, 0, 0.5) in the other. The least direct gap within one spin is 2.11 eV, at a point near k = (0, 0, 0.42). Here k is in the reciprocal axes of the conventional cell."]}, "run_times": {"this_calculation": ["The learned potential PET-OMat, first guess at the structure, which DFT may not use (26 atoms): 10 s on 4 vCPUs (AMD EPYC).", "r²SCAN single point, 18 runs: from 8 s (26 atoms, 24 k-points, light settings) to 1.7 min (26 atoms, 160 k-points, spin-polarised) on 4 vCPUs, summing to 8.7 min.", "r²SCAN single point (52 atoms, 12 k-points, spin-polarised, light settings): 3 s on one H100 GPU.", "r²SCAN single point, 4 runs (spin-polarised): from 3 s (26 atoms, 24 k-points, light settings) to 16 s (26 atoms, 160 k-points) on 16 vCPUs (AMD EPYC), summing to 36 s.", "r²SCAN relaxation (26 atoms, 45 k-points, spin-polarised, 6 steps): 68 s on 4 vCPUs (Intel Xeon Platinum 8375C).", "r²SCAN relaxation, 2 runs (26 atoms, 160 k-points, spin-polarised): 36 s (5 steps) and 37 s (4 steps) on 16 vCPUs (AMD EPYC).", "r²SCAN single point with band energies, 2 runs (26 atoms, 160 k-points, spin-polarised): 85 s (bands at 25 k-points) and 99 s (bands at 64 k-points) on 4 vCPUs (Intel Xeon).", "r²SCAN single point with band energies (26 atoms, 160 k-points, bands at 15 k-points, spin-polarised): 3 s on one H100 GPU.", "Together these used 81 vCPU-minutes and 6 s of an H100."]}}